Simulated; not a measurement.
{"material": "amorphous Zr₀.₆La₀.₄O₁.₁N₀.₄₇ on GaN", "family": "amorphous insulators on GaN and silicon carbide", "design": {"channel": "GaN", "host": "Zr", "guest": "La", "share": 0.4, "nitrogen": 0.3}, "what": "one cell of amorphous Zr₀.₆La₀.₄O₁.₁N₀.₄₇", "formula": "La15Zr23N17O43", "method": "Quenched from the melt with the learned potential PET-MAD, which also gave the vibrations, and relaxed with its cell in r²SCAN (our DFT code). The gap with vibrations is from one snapshot, so its difference from the gap at rest is noisy. A gap is at Γ. It passes over one filled level for every 20 anions, and up to as many empty ones that are spread over fewer than ten atoms. The optical permittivity is from r²SCAN in VASP.", "check_against_measurements": {"summary": "Barriers for holes were compared with 18 photoemission values from three groups, mostly of simple oxides on GaN. A change of insulator within one group's values was 0.63 eV off, against 1.03 eV for predicting no change, but among the metal oxides alone it was hardly better than predicting no change. Barriers for electrons failed the same check (1.6 eV off, no better than no change), and oxynitrides, the interface's own dipole and the other properties are unchecked.", "properties": {"barrier for holes": {"bar": "missed, with an error in a change of 0.63 eV, where 0.5 was allowed and predicting no change gives 1.03", "least_change_taken_as_resolved": "0.65 eV"}}, "failed": {"barrier for electrons": "an error in a change of 1.63 eV, against a bar of 0.50 and 1.60 for predicting no change"}}, "known_limit": "Against 12 measured cases on GaN and SiC, ten of this method's conduction edges were within about 0.8 eV, as often high as low. MgO's was about 3 eV too low, and that of an oxide of Al and Ti 1.5 eV too high. So a change in the barrier for electrons between insulators was no better than predicting none.", "caveats": ["By our own rule, a cell is partly crystallised if its cations' strongest Bragg peak is over half a perfect crystal's. Glassy ones have 0.15 to 0.4 of it, and some lie between.", "The hybrid's gaps of these glasses can miss those of real films by about 2 eV either way. Silica's is 9.9 eV against a measured 8.9 (Afanas'ev and Stesmans, 2000), and MgO's barriers on GaN are 2.3 eV for holes and 0.1 for electrons, against a measured 1.2 and 2.8 (Supardan and colleagues, 2019)."], "quench_ps": 13.8, "partly_crystallised": false, "density_g_cm3": 5.515, "optical_permittivity_zz": 5.057, "gap_ev": {"r2scan": 3.321, "hse06": 4.166, "dielectric_dependent_pbe0": 4.494, "dielectric_dependent_pbe0_with_vibrations": 4.341}, "cations": {"La": {"anions_around": 6.533, "median_bond_angstrom": 2.49}, "Zr": {"anions_around": 5.522, "median_bond_angstrom": 2.127}}, "largest_force_left_ev_angstrom": 0.05, "structure_from_learned_potential": {"lattice_angstrom": [[11.492, 0.0, 0.0], [0.0, 11.492, 0.0], [0.0, 0.0, 11.492]], "sites_fractional": [["O", 0.9358, 0.7078, 0.5029], ["La", 0.8872, 0.3759, 0.7736], ["La", 0.1002, 0.247, 0.3003], ["N", 0.5227, 0.8527, 0.9104], ["La", 0.5892, 0.504, 0.8176], ["Zr", 0.94, 0.6264, 0.9028], ["O", 0.0208, 0.5519, 0.742], ["O", 0.8499, 0.8609, 0.3222], ["Zr", 0.3043, 0.4123, 0.7477], ["O", 0.9187, 0.4734, 0.3391], ["O", 0.4033, 0.5724, 0.3824], ["O", 0.0988, 0.386, 0.1521], ["N", 0.6614, 0.4789, 0.413], ["N", 0.7522, 0.9843, 0.8757], ["Zr", 0.6034, 0.9862, 0.002], ["Zr", 0.8821, 0.9883, 0.7304], ["O", 0.04, 0.7599, 0.848], ["O", 0.0556, 0.1874, 0.4867], ["O", 0.346, 0.8177, 0.4078], ["La", 0.5349, 0.8484, 0.2725], ["O", 0.0607, 0.6388, 0.2424], ["Zr", 0.3508, 0.2057, 0.9208], ["N", 0.8839, 0.2131, 0.2971], ["N", 0.8505, 0.1559, 0.6879], ["O", 0.1575, 0.853, 0.0638], ["O", 0.5971, 0.7977, 0.4595], ["O", 0.875, 0.2431, 0.9593], ["O", 0.432, 0.0568, 0.4275], ["O", 0.0999, 0.877, 0.3728], ["Zr", 0.7382, 0.2915, 0.0677], ["N", 0.2736, 0.8178, 0.798], ["Zr", 0.9712, 0.5125, 0.1615], ["O", 0.588, 0.6804, 0.7117], ["Zr", 0.7007, 0.6923, 0.0823], ["N", 0.2704, 0.0316, 0.9507], ["O", 0.9279, 0.3688, 0.5821], ["O", 0.6914, 0.3807, 0.6895], ["Zr", 0.2133, 0.4282, 0.014], ["La", 0.6369, 0.004, 0.5178], ["O", 0.679, 0.8605, 0.1154], ["Zr", 0.4014, 0.9609, 0.8101], ["Zr", 0.3808, 0.1709, 0.5659], ["La", 0.0341, 0.5233, 0.5165], ["O", 0.7199, 0.2566, 0.4607], ["Zr", 0.2569, 0.9687, 0.4039], ["Zr", 0.1414, 0.9054, 0.8969], ["O", 0.7258, 0.1126, 0.0962], ["La", 0.1303, 0.1529, 0.6875], ["O", 0.1789, 0.4362, 0.3863], ["O", 0.2402, 0.0542, 0.5496], ["Zr", 0.597, 0.3705, 0.5367], ["Zr", 0.1776, 0.656, 0.7558], ["O", 0.0179, 0.952, 0.6201], ["N", 0.506, 0.1005, 0.906], ["N", 0.2426, 0.5759, 0.6067], ["N", 0.2472, 0.0691, 0.2546], ["Zr", 0.8855, 0.201, 0.5143], ["La", 0.6401, 0.1917, 0.7854], ["O", 0.3146, 0.5504, 0.1193], ["Zr", 0.9571, 0.8773, 0.4746], ["N", 0.2065, 0.3111, 0.8624], ["O", 0.0369, 0.5073, 0.9836], ["Zr", 0.6382, 0.8379, 0.7646], ["O", 0.6406, 0.0375, 0.3137], ["La", 0.7457, 0.667, 0.4176], ["O", 0.4453, 0.336, 0.8198], ["Zr", 0.8118, 0.0516, 0.2693], ["La", 0.4797, 0.1688, 0.2638], ["Zr", 0.2952, 0.9679, 0.116], ["La", 0.4393, 0.713, 0.57], ["La", 0.9864, 0.817, 0.1776], ["La", 0.3843, 0.6971, 0.9794], ["N", 0.2688, 0.5536, 0.8693], ["O", 0.8094, 0.4319, 0.1447], ["N", 0.2649, 0.3073, 0.6003], ["O", 0.6566, 0.3413, 0.9324], ["La", 0.5191, 0.501, 0.2269], ["O", 0.444, 0.3107, 0.431], ["N", 0.5166, 0.9202, 0.6737], ["Zr", 0.3207, 0.4425, 0.4859], ["N", 0.0086, 0.0236, 0.8623], ["N", 0.6386, 0.6619, 0.2389], ["O", 0.4709, 0.0091, 0.1376], ["O", 0.3374, 0.1198, 0.7366], ["La", 0.2529, 0.6656, 0.2821], ["O", 0.8444, 0.0303, 0.4568], ["O", 0.5512, 0.1898, 0.6064], ["O", 0.7694, 0.8796, 0.6417], ["O", 0.9323, 0.0095, 0.1367], ["Zr", 0.8818, 0.0704, 0.9804], ["O", 0.7945, 0.5519, 0.848], ["O", 0.3623, 0.7996, 0.1606], ["Zr", 0.7766, 0.3675, 0.3238], ["O", 0.6262, 0.3153, 0.2133], ["O", 0.3364, 0.301, 0.0693], ["N", 0.8813, 0.6668, 0.0721], ["O", 0.566, 0.5943, 0.0137], ["O", 0.4653, 0.4742, 0.6184]]}, "structure_after_r2scan": {"lattice_angstrom": [[11.535, -0.13, 0.015], [-0.13, 11.431, -0.114], [0.015, -0.114, 11.666]], "sites_fractional": [["O", 0.9324, 0.7146, 0.5043], ["La", 0.879, 0.3797, 0.7704], ["La", 0.1036, 0.2439, 0.3027], ["N", 0.522, 0.8529, 0.9045], ["La", 0.5911, 0.5071, 0.8137], ["Zr", 0.9456, 0.6235, 0.9112], ["O", 0.0203, 0.5474, 0.7475], ["O", 0.8518, 0.864, 0.3218], ["Zr", 0.3056, 0.4084, 0.7532], ["O", 0.8974, 0.4952, 0.3391], ["O", 0.3988, 0.5638, 0.3826], ["O", 0.1005, 0.3874, 0.1583], ["N", 0.6528, 0.4765, 0.407], ["N", 0.7517, 0.9896, 0.8747], ["Zr", 0.6051, 0.9872, 0.9997], ["Zr", 0.8802, 0.9976, 0.7315], ["O", 0.0435, 0.7566, 0.8558], ["O", 0.0526, 0.1963, 0.4903], ["O", 0.3437, 0.8116, 0.4077], ["La", 0.5396, 0.8447, 0.2667], ["O", 0.0632, 0.6411, 0.2475], ["Zr", 0.352, 0.2044, 0.9217], ["N", 0.8879, 0.2179, 0.3054], ["N", 0.8517, 0.1647, 0.6864], ["O", 0.1573, 0.8564, 0.0639], ["O", 0.5987, 0.7961, 0.4519], ["O", 0.8778, 0.2417, 0.9613], ["O", 0.4345, 0.0503, 0.4317], ["O", 0.0974, 0.8843, 0.3761], ["Zr", 0.7367, 0.2892, 0.0593], ["N", 0.2724, 0.8174, 0.8008], ["Zr", 0.9717, 0.5138, 0.165], ["O", 0.5908, 0.6805, 0.7051], ["Zr", 0.7027, 0.6829, 0.0787], ["N", 0.2755, 0.0307, 0.9532], ["O", 0.9174, 0.3795, 0.5773], ["O", 0.6882, 0.3855, 0.6828], ["Zr", 0.2122, 0.4254, 0.0182], ["La", 0.6363, 0.0023, 0.5159], ["O", 0.675, 0.8517, 0.1047], ["Zr", 0.4026, 0.9561, 0.8095], ["Zr", 0.3798, 0.1677, 0.5691], ["La", 0.0291, 0.5316, 0.5183], ["O", 0.7154, 0.2575, 0.4557], ["Zr", 0.262, 0.9653, 0.4027], ["Zr", 0.1418, 0.9077, 0.8997], ["O", 0.7294, 0.1115, 0.0963], ["La", 0.1283, 0.1517, 0.6846], ["O", 0.1714, 0.435, 0.3958], ["O", 0.2369, 0.0559, 0.5438], ["Zr", 0.5925, 0.37, 0.5335], ["Zr", 0.1799, 0.6531, 0.7598], ["O", 0.0153, 0.9613, 0.6209], ["N", 0.5089, 0.1016, 0.9082], ["N", 0.2412, 0.5726, 0.6098], ["N", 0.2581, 0.069, 0.2573], ["Zr", 0.8831, 0.2097, 0.5123], ["La", 0.6353, 0.1915, 0.7817], ["O", 0.3163, 0.5474, 0.1187], ["Zr", 0.9545, 0.8843, 0.4761], ["N", 0.2098, 0.3082, 0.8645], ["O", 0.0397, 0.504, 0.9899], ["Zr", 0.6381, 0.8396, 0.7609], ["O", 0.6435, 0.0335, 0.3116], ["La", 0.7494, 0.662, 0.4078], ["O", 0.4475, 0.335, 0.8205], ["Zr", 0.8148, 0.0536, 0.2719], ["La", 0.4811, 0.1634, 0.2715], ["Zr", 0.2994, 0.968, 0.1164], ["La", 0.4453, 0.7077, 0.5633], ["La", 0.9922, 0.8206, 0.1836], ["La", 0.3867, 0.6957, 0.9811], ["N", 0.2706, 0.5535, 0.8701], ["O", 0.8157, 0.4207, 0.1437], ["N", 0.2663, 0.3042, 0.6058], ["O", 0.672, 0.3448, 0.9197], ["La", 0.5124, 0.4929, 0.2244], ["O", 0.4366, 0.3059, 0.4339], ["N", 0.517, 0.9199, 0.6725], ["Zr", 0.3141, 0.4408, 0.4928], ["N", 0.0088, 0.0227, 0.8636], ["N", 0.6375, 0.655, 0.2324], ["O", 0.4754, 0.0085, 0.1365], ["O", 0.3384, 0.114, 0.736], ["La", 0.2555, 0.6596, 0.2824], ["O", 0.8435, 0.0351, 0.4559], ["O", 0.5512, 0.1892, 0.6033], ["O", 0.7682, 0.8882, 0.6412], ["O", 0.9331, 0.0123, 0.1401], ["Zr", 0.8854, 0.0702, 0.9833], ["O", 0.793, 0.5633, 0.8557], ["O", 0.361, 0.7995, 0.1608], ["Zr", 0.7703, 0.3675, 0.3202], ["O", 0.6238, 0.3142, 0.2066], ["O", 0.3357, 0.3009, 0.068], ["N", 0.8861, 0.6637, 0.0798], ["O", 0.5635, 0.5912, 0.0073], ["O", 0.4651, 0.4751, 0.6163]]}, "run_times": ["r²SCAN and HSE06 on the channel's crystal in our DFT code (4 atoms): 11 s on 16 vCPUs (Intel Xeon).", "melt, quench and vibrations of the glass with PET-MAD, 6 runs (98 atoms): 1,452 to 1,570 s each on 4 vCPUs (AMD EPYC).", "r²SCAN relaxation of the glass in our DFT code, 6 runs (98 atoms): 128 to 1,403 s each on 16 vCPUs (AMD EPYC, Intel Xeon).", "levels of the glass in our DFT code, once with HSE06 and twice with dielectric-dependent PBE0, 6 runs (98 atoms): 231 to 624 s each on 16 vCPUs (AMD EPYC, Intel Xeon).", "melt and quench of the insulator on the channel with PET-MAD, 10 runs (278 atoms): 641 to 1,676 s each on 16 vCPUs (AMD EPYC, Intel Xeon).", "r²SCAN relaxation of the stack in our DFT code, 10 runs (368 atoms): 458 to 799 s each on 16 vCPUs (AMD EPYC, Intel Xeon)."]}